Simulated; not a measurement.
{"material": "amorphous BGaO₃ on monolayer MoS₂", "family": "amorphous insulators on monolayer channels", "design": {"channel": "MoS2", "host": "Ga", "guest": "B", "share": 0.5, "nitrogen": 0}, "what": "one periodic stack of amorphous BGaO₃ and monolayer MoS₂, with two interfaces", "formula": "Ga28Mo12B28H8O88S24", "method": "A stack is periodic, with one perfect trigonal prismatic sheet of 12 formula units between the two faces of a film of the insulator. The film was melted and quenched alone by the learned potential PET-MAD, with every mass set to 25 u, and four hydrogens on each face, which extra anions balance (two H₂O in an oxide). Restraints kept it within 21 Å, the anions apart, and each hydrogen on an anion near its face. That potential, with D3's dispersion, laid the sheet on the film and set the stack's height. Then r²SCAN+rVV10 relaxed its atoms for up to about eight steps at Γ, and r²SCAN at one other k-point lined up the sheet and the film's middle by the potentials at their atoms. The insulator's edges are medians over 6 cells of the glass alone, which PET-MAD quenched and r²SCAN relaxed. They are from PBE0 with 1/ε∞ of exact exchange, in one snapshot of PET-MAD's zero-point and 300 K vibrations. The sheet is cut from the 2H crystal, as r²SCAN+rVV10 relaxes that. Its edges are the free sheet's in HSE06, each moved as spin–orbit coupling moves r²SCAN's. The code is our DFT code, but for the crystal, the spin–orbit shifts and the glass's ε∞, which are VASP's.", "check_against_measurements": {"summary": "This method failed its check, against 20 barriers for holes by photoemission on MoS₂ and WS₂ of one or more layers. A change of insulator was 1.31 eV off (root mean square), where 0.5 was allowed and predicting no change gives 1.28. The values were 1.0 eV off, and the worst, one each of TiO₂ and ZnO, 2.5 eV. Three changes of channel on silica were 0.95 eV off, against 0.57. Six conduction edges by internal photoemission were from 0.4 eV too low to 1.4 eV too high. These figures are from before hydrogen was tethered to the anions in the melt. The channel's gap, which the barrier for electrons subtracts, is unchecked, as are the density, the permittivity and the bonds.", "properties": {}}, "caveats": ["The barriers rest on the dipoles of the film's faces, which the potential and the assumed amount of hydrogen set, and the standard errors leave that out. The potential feels no long-range field, and nothing keeps a film unpolarised. So a stack's barriers are for the film's middle, between faces whose own can differ by 2 eV. An insulator that is grown on a sheet may meet it quite differently, and its screening of the sheet's gap isn't included.", "A stack has a gap if r²SCAN gives it over 0.3 eV at its one k-point. The others are averaged in, and the mean is unsound if they are the majority.", "By our own rule, a cell is partly crystallised if its cations' strongest Bragg peak is over half a perfect crystal's. Glassy ones have 0.15 to 0.4 of it, and some lie between.", "The hybrid's gaps of these glasses can miss those of real films by about 2 eV either way. Silica's is 9.9 eV against a measured 8.9 (Afanas'ev and Stesmans, 2000).", "The quick quench leaves defects in some films, such as molecules of water, or silicon with under four anions."], "this_stack": {"electron_barrier_ev": 1.14, "hole_barrier_ev": 3.714, "r2scan_gap_at_one_k_point_ev": 2.137}, "mean_of_all_stacks": {"electron_barrier_ev": 1.226, "hole_barrier_ev": 3.627, "percent_with_a_gap": 100.0}, "partly_crystallised": false, "strongest_bragg_peak_of_the_cations": 0.14, "closest_pair_across_without_hydrogen": {"atoms": "S–O", "angstrom": 2.92}, "hydrogens_on_no_anion": 0, "oxygens_with_two_or_more_hydrogens": 1, "quench_ps": 15.9, "structure_from_learned_potential": {"lattice_angstrom": [[11.0, 0.0, 0.0], [-5.5, 9.526, 0.0], [0.0, 0.0, 27.42]], "sites_fractional": [["Mo", 0.1515, 0.6639, 0.0589], ["S", 0.8187, 0.3311, 0.0019], ["S", 0.8178, 0.3312, 0.1155], ["Mo", 0.3191, 0.9983, 0.059], ["S", 0.9849, 0.6637, 0.0019], ["S", 0.9837, 0.664, 0.1152], ["Mo", 0.1523, 0.165, 0.0587], ["S", 0.8166, 0.8295, 0.0026], ["S", 0.8186, 0.8306, 0.1152], ["Mo", 0.3185, 0.4981, 0.0588], ["S", 0.9852, 0.1658, 0.0024], ["S", 0.9858, 0.1656, 0.1152], ["Mo", 0.485, 0.8314, 0.0589], ["S", 0.1519, 0.4976, 0.0021], ["S", 0.1519, 0.4976, 0.1154], ["Mo", 0.4852, 0.3312, 0.0588], ["S", 0.1531, 0.9982, 0.0023], ["S", 0.1514, 0.9976, 0.1153], ["Mo", 0.6508, 0.6634, 0.059], ["S", 0.3189, 0.3318, 0.002], ["S", 0.3189, 0.3319, 0.1155], ["Mo", 0.8179, 0.9979, 0.0588], ["S", 0.4849, 0.6646, 0.0023], ["S", 0.4851, 0.6652, 0.1156], ["Mo", 0.6515, 0.1648, 0.0585], ["S", 0.3186, 0.8316, 0.0023], ["S", 0.3185, 0.8315, 0.1156], ["Mo", 0.8178, 0.497, 0.0586], ["S", 0.4846, 0.1645, 0.0021], ["S", 0.4857, 0.1652, 0.1155], ["Mo", 0.9849, 0.8304, 0.0585], ["S", 0.6513, 0.4975, 0.0022], ["S", 0.6519, 0.4976, 0.1155], ["Mo", 0.985, 0.3318, 0.0589], ["S", 0.6516, 0.9978, 0.002], ["S", 0.6509, 0.9989, 0.115], ["B", 0.6124, 0.9054, 0.4792], ["O", 0.5499, 0.7343, 0.5738], ["O", 0.7114, 0.4019, 0.4705], ["O", 0.7147, 0.5341, 0.3578], ["B", 0.2123, 0.3774, 0.394], ["O", 0.75, 0.8303, 0.3834], ["Ga", 0.9717, 0.1033, 0.3249], ["B", 0.1941, 0.2985, 0.6194], ["B", 0.0889, 0.5112, 0.2318], ["O", 0.7103, 0.2869, 0.7067], ["Ga", 0.6138, 0.7699, 0.7425], ["B", 0.126, 0.7745, 0.5167], ["Ga", 0.4483, 0.3329, 0.6304], ["B", 0.9858, 0.0438, 0.8657], ["Ga", 0.5041, 0.1891, 0.7148], ["O", 0.2163, 0.2957, 0.3557], ["O", 0.8782, 0.9664, 0.6419], ["O", 0.8476, 0.2849, 0.4662], ["O", 0.754, 0.1919, 0.2687], ["B", 0.5315, 0.4783, 0.7293], ["O", 0.1072, 0.3987, 0.4035], ["Ga", 0.7456, 0.3354, 0.642], ["O", 0.3132, 0.0944, 0.7138], ["O", 0.5647, 0.5883, 0.4494], ["O", 0.9392, 0.4928, 0.6509], ["Ga", 0.917, 0.3036, 0.3875], ["O", 0.5428, 0.1487, 0.5335], ["Ga", 0.3795, 0.0163, 0.4971], ["B", 0.1333, 0.8392, 0.6787], ["O", 0.5512, 0.4796, 0.779], ["O", 0.021, 0.708, 0.3339], ["Ga", 0.2238, 0.4516, 0.5371], ["O", 0.4454, 0.9118, 0.6116], ["O", 0.3856, 0.6645, 0.6513], ["O", 0.3134, 0.1646, 0.3225], ["O", 0.5415, 0.7707, 0.3388], ["Ga", 0.7142, 0.6554, 0.4064], ["B", 0.1931, 0.0316, 0.3186], ["O", 0.2553, 0.2241, 0.6322], ["O", 0.098, 0.8311, 0.4765], ["O", 0.8317, 0.6755, 0.6107], ["O", 0.5311, 0.1997, 0.7821], ["O", 0.4985, 0.0066, 0.7084], ["O", 0.7954, 0.9774, 0.203], ["Ga", 0.561, 0.0623, 0.4048], ["O", 0.0832, 0.821, 0.6306], ["B", 0.7864, 0.9474, 0.6838], ["B", 0.5087, 0.3831, 0.8174], ["B", 0.6365, 0.2874, 0.8106], ["O", 0.5204, 0.8952, 0.2487], ["O", 0.4991, 0.8848, 0.5044], ["Ga", 0.8808, 0.1373, 0.6258], ["O", 0.6457, 0.741, 0.8099], ["O", 0.3294, 0.4293, 0.4239], ["O", 0.9459, 0.1462, 0.4857], ["Ga", 0.6477, 0.2034, 0.3182], ["O", 0.187, 0.3797, 0.7645], ["B", 0.9821, 0.8261, 0.4553], ["Ga", 0.39, 0.8279, 0.6763], ["O", 0.2226, 0.9257, 0.3125], ["O", 0.1083, 0.6359, 0.2131], ["O", 0.0249, 0.6601, 0.5401], ["O", 0.3894, 0.5584, 0.4999], ["Ga", 0.2131, 0.2586, 0.8049], ["Ga", 0.9393, 0.03, 0.772], ["O", 0.6828, 0.5733, 0.5384], ["O", 0.4086, 0.0394, 0.4336], ["B", 0.7067, 0.5596, 0.5887], ["Ga", 0.896, 0.5347, 0.3515], ["O", 0.945, 0.2052, 0.7687], ["B", 0.5942, 0.4209, 0.335], ["O", 0.2038, 0.4968, 0.2411], ["Ga", 0.6024, 0.6738, 0.5187], ["B", 0.2662, 0.5592, 0.6248], ["O", 0.6202, 0.3784, 0.8405], ["O", 0.0841, 0.9049, 0.7096], ["O", 0.6579, 0.9882, 0.4379], ["B", 0.1595, 0.7834, 0.3217], ["O", 0.9542, 0.4069, 0.2389], ["O", 0.1574, 0.5029, 0.6595], ["Ga", 0.5545, 0.0937, 0.5952], ["O", 0.8723, 0.7066, 0.4402], ["O", 0.2456, 0.6117, 0.5775], ["B", 0.5383, 0.9505, 0.7459], ["O", 0.699, 0.8506, 0.488], ["B", 0.183, 0.0347, 0.728], ["Ga", 0.5563, 0.6748, 0.6378], ["O", 0.4947, 0.364, 0.7011], ["Ga", 0.7198, 0.0142, 0.2539], ["O", 0.4654, 0.4021, 0.3473], ["B", 0.3323, 0.2863, 0.3415], ["O", 0.9891, 0.236, 0.2822], ["Ga", 0.4316, 0.8376, 0.3126], ["O", 0.7669, 0.2932, 0.8072], ["O", 0.9092, 0.3816, 0.3249], ["Ga", 0.6229, 0.3529, 0.5284], ["O", 0.9959, 0.3966, 0.7218], ["O", 0.8906, 0.9498, 0.8317], ["O", 0.2726, 0.1083, 0.5094], ["O", 0.5571, 0.6031, 0.7097], ["O", 0.0465, 0.3866, 0.517], ["O", 0.2157, 0.2727, 0.5262], ["O", 0.1297, 0.0961, 0.7609], ["O", 0.3778, 0.3161, 0.8339], ["B", 0.6816, 0.8492, 0.3432], ["O", 0.5191, 0.0175, 0.3372], ["O", 0.2108, 0.7821, 0.6914], ["O", 0.6167, 0.3439, 0.3026], ["O", 0.6542, 0.0213, 0.7731], ["O", 0.7539, 0.1907, 0.6048], ["O", 0.6435, 0.8441, 0.6728], ["O", 0.2461, 0.727, 0.3189], ["O", 0.814, 0.8983, 0.7301], ["O", 0.7094, 0.2266, 0.3825], ["O", 0.977, 0.0009, 0.9129], ["O", 0.7692, 0.9528, 0.3104], ["B", 0.3201, 0.2378, 0.5294], ["O", 0.2667, 0.8463, 0.5307], ["Ga", 0.9807, 0.6334, 0.603], ["O", 0.2896, 0.4422, 0.6069], ["O", 0.4636, 0.8042, 0.7451], ["B", 0.9542, 0.2762, 0.4908], ["Ga", 0.9511, 0.8735, 0.6087], ["B", 0.4206, 0.5223, 0.4548], ["B", 0.9115, 0.3077, 0.2772], ["Ga", 0.8408, 0.9921, 0.4331], ["Ga", 0.7764, 0.1899, 0.7427], ["O", 0.9038, 0.4698, 0.4138], ["O", 0.4465, 0.3243, 0.5508], ["B", 0.0548, 0.3332, 0.7512], ["B", 0.8188, 0.3926, 0.4521], ["O", 0.8101, 0.0918, 0.6887], ["O", 0.7333, 0.4355, 0.5875], ["B", 0.0361, 0.47, 0.6779], ["O", 0.5847, 0.5244, 0.6203], ["O", 0.0843, 0.1751, 0.8527], ["O", 0.0577, 0.2585, 0.6125], ["O", 0.9836, 0.953, 0.5519], ["Ga", 0.0718, 0.0816, 0.5063], ["O", 0.9909, 0.9583, 0.4504], ["O", 0.5298, 0.2163, 0.637], ["O", 0.0608, 0.0069, 0.3195], ["Ga", 0.4037, 0.7841, 0.56], ["O", 0.9114, 0.1288, 0.3846], ["H", 0.8876, 0.0549, 0.1961], ["H", 0.2057, 0.7046, 0.2095], ["H", 0.4975, 0.821, 0.2254], ["H", 0.1726, 0.4065, 0.2564], ["H", 0.638, 0.6486, 0.8105], ["H", 0.9019, 0.9064, 0.9182], ["H", 0.8424, 0.3669, 0.8254], ["H", 0.7393, 0.8158, 0.8232]]}, "structure_after_r2scan": {"lattice_angstrom": [[11.0, 0.0, 0.0], [-5.5, 9.526, 0.0], [0.0, 0.0, 27.42]], "sites_fractional": [["Mo", 0.1317, 0.6655, 0.0594], ["S", 0.7984, 0.3324, 0.0023], ["S", 0.7984, 0.3327, 0.1164], ["Mo", 0.2989, 0.9992, 0.0598], ["S", 0.9655, 0.6653, 0.0021], ["S", 0.9649, 0.6658, 0.1161], ["Mo", 0.1323, 0.1658, 0.0591], ["S", 0.7974, 0.8312, 0.0026], ["S", 0.7988, 0.8311, 0.1155], ["Mo", 0.2984, 0.4987, 0.0592], ["S", 0.9655, 0.1672, 0.0027], ["S", 0.966, 0.1665, 0.1157], ["Mo", 0.4654, 0.8324, 0.0593], ["S", 0.1318, 0.4991, 0.0023], ["S", 0.1319, 0.4988, 0.1159], ["Mo", 0.4651, 0.3322, 0.0593], ["S", 0.1339, 0.9995, 0.0026], ["S", 0.1313, 0.9987, 0.1163], ["Mo", 0.6313, 0.6647, 0.0592], ["S", 0.2986, 0.3322, 0.0021], ["S", 0.2985, 0.3323, 0.1162], ["Mo", 0.7986, 0.9991, 0.0592], ["S", 0.4649, 0.6656, 0.0023], ["S", 0.4651, 0.6654, 0.1164], ["Mo", 0.6319, 0.1658, 0.0593], ["S", 0.2988, 0.8327, 0.0026], ["S", 0.2987, 0.8319, 0.1165], ["Mo", 0.7985, 0.4991, 0.0592], ["S", 0.465, 0.1653, 0.0025], ["S", 0.4658, 0.1661, 0.1165], ["Mo", 0.9657, 0.8321, 0.0589], ["S", 0.6315, 0.4984, 0.0023], ["S", 0.6319, 0.4988, 0.1163], ["Mo", 0.9651, 0.333, 0.0594], ["S", 0.6318, 0.9991, 0.0023], ["S", 0.6322, 0.9993, 0.1161], ["B", 0.6185, 0.9054, 0.4795], ["O", 0.5571, 0.7342, 0.5736], ["O", 0.7154, 0.401, 0.4697], ["O", 0.719, 0.5346, 0.358], ["B", 0.2171, 0.3754, 0.3951], ["O", 0.7566, 0.8316, 0.3837], ["Ga", 0.9735, 0.1003, 0.3243], ["B", 0.1988, 0.2984, 0.62], ["B", 0.0927, 0.5124, 0.2322], ["O", 0.7161, 0.2866, 0.7058], ["Ga", 0.62, 0.7696, 0.742], ["B", 0.1313, 0.7745, 0.5165], ["Ga", 0.4527, 0.3321, 0.6298], ["B", 0.9829, 0.0433, 0.8657], ["Ga", 0.5087, 0.1885, 0.714], ["O", 0.2212, 0.2967, 0.3559], ["O", 0.8864, 0.9667, 0.642], ["O", 0.8539, 0.2863, 0.4662], ["O", 0.7581, 0.1915, 0.2693], ["B", 0.5358, 0.4772, 0.7292], ["O", 0.1124, 0.3974, 0.4051], ["Ga", 0.7507, 0.3336, 0.6411], ["O", 0.3175, 0.0922, 0.7121], ["O", 0.5695, 0.5884, 0.4492], ["O", 0.9445, 0.4911, 0.6501], ["Ga", 0.924, 0.3048, 0.3866], ["O", 0.5467, 0.1484, 0.533], ["Ga", 0.3832, 0.0155, 0.4968], ["B", 0.1396, 0.838, 0.678], ["O", 0.5534, 0.478, 0.7789], ["O", 0.0245, 0.7081, 0.3344], ["Ga", 0.2292, 0.4515, 0.5376], ["O", 0.4516, 0.9114, 0.6114], ["O", 0.3942, 0.6651, 0.651], ["O", 0.318, 0.1643, 0.3233], ["O", 0.546, 0.7712, 0.3406], ["Ga", 0.72, 0.6564, 0.4063], ["B", 0.1974, 0.0308, 0.3195], ["O", 0.2596, 0.2232, 0.6321], ["O", 0.1035, 0.8324, 0.4765], ["O", 0.8381, 0.6744, 0.6094], ["O", 0.5361, 0.202, 0.7809], ["O", 0.5042, 0.0074, 0.7077], ["O", 0.8067, 0.9797, 0.2049], ["Ga", 0.5672, 0.0618, 0.4047], ["O", 0.089, 0.8189, 0.63], ["B", 0.7925, 0.9475, 0.6834], ["B", 0.5119, 0.38, 0.8169], ["B", 0.6418, 0.2879, 0.8097], ["O", 0.5245, 0.8936, 0.25], ["O", 0.5039, 0.8834, 0.5043], ["Ga", 0.8852, 0.1351, 0.6249], ["O", 0.6481, 0.7408, 0.8095], ["O", 0.3334, 0.4231, 0.4255], ["O", 0.9516, 0.1469, 0.4856], ["Ga", 0.6503, 0.2008, 0.3182], ["O", 0.1924, 0.3781, 0.7634], ["B", 0.9866, 0.8263, 0.4555], ["Ga", 0.3972, 0.8272, 0.6762], ["O", 0.2282, 0.9256, 0.3134], ["O", 0.1104, 0.6376, 0.2151], ["O", 0.0298, 0.6589, 0.5394], ["O", 0.3946, 0.5571, 0.5003], ["Ga", 0.2169, 0.2564, 0.8041], ["Ga", 0.9451, 0.0289, 0.7723], ["O", 0.686, 0.5706, 0.5379], ["O", 0.4141, 0.0381, 0.4334], ["B", 0.7124, 0.5578, 0.5881], ["Ga", 0.8996, 0.5337, 0.3508], ["O", 0.9503, 0.204, 0.768], ["B", 0.5987, 0.4212, 0.3353], ["O", 0.2086, 0.4995, 0.2412], ["Ga", 0.6081, 0.6737, 0.5182], ["B", 0.2737, 0.5601, 0.6251], ["O", 0.6245, 0.3772, 0.84], ["O", 0.0886, 0.9028, 0.7086], ["O", 0.6649, 0.9896, 0.4386], ["B", 0.1633, 0.7825, 0.3225], ["O", 0.958, 0.4062, 0.2388], ["O", 0.1657, 0.5083, 0.6599], ["Ga", 0.5589, 0.0931, 0.5946], ["O", 0.8761, 0.7063, 0.4411], ["O", 0.2527, 0.6121, 0.5775], ["B", 0.5445, 0.9517, 0.7452], ["O", 0.7057, 0.8515, 0.4887], ["B", 0.1877, 0.033, 0.7268], ["Ga", 0.5642, 0.6741, 0.6374], ["O", 0.498, 0.363, 0.7008], ["Ga", 0.7234, 0.014, 0.2535], ["O", 0.4697, 0.4029, 0.3473], ["B", 0.3367, 0.2865, 0.3417], ["O", 0.9935, 0.2356, 0.2825], ["Ga", 0.435, 0.8354, 0.3132], ["O", 0.7716, 0.2927, 0.8062], ["O", 0.9165, 0.3832, 0.3248], ["Ga", 0.6282, 0.3533, 0.5277], ["O", 0.0003, 0.3933, 0.7204], ["O", 0.8913, 0.9467, 0.8314], ["O", 0.278, 0.1097, 0.5084], ["O", 0.5638, 0.6028, 0.7094], ["O", 0.052, 0.3869, 0.5175], ["O", 0.2204, 0.2725, 0.5274], ["O", 0.1349, 0.0944, 0.7599], ["O", 0.3806, 0.3115, 0.8332], ["B", 0.6863, 0.8497, 0.3437], ["O", 0.5229, 0.0158, 0.3377], ["O", 0.2181, 0.7824, 0.6909], ["O", 0.6224, 0.3439, 0.3035], ["O", 0.66, 0.0227, 0.7724], ["O", 0.7582, 0.1885, 0.604], ["O", 0.6506, 0.8437, 0.6718], ["O", 0.2493, 0.7253, 0.3202], ["O", 0.8191, 0.8987, 0.7301], ["O", 0.7155, 0.2255, 0.3822], ["O", 0.966, 0.0086, 0.9137], ["O", 0.7724, 0.9525, 0.3106], ["B", 0.3249, 0.2377, 0.5296], ["O", 0.2715, 0.8464, 0.5308], ["Ga", 0.9869, 0.632, 0.6023], ["O", 0.2955, 0.4422, 0.6076], ["O", 0.4707, 0.8051, 0.7436], ["B", 0.9599, 0.2772, 0.4908], ["Ga", 0.9572, 0.8724, 0.6083], ["B", 0.4254, 0.5198, 0.4553], ["B", 0.9165, 0.3077, 0.2771], ["Ga", 0.8468, 0.9941, 0.4329], ["Ga", 0.783, 0.1902, 0.7418], ["O", 0.9085, 0.4699, 0.4132], ["O", 0.4511, 0.3227, 0.5514], ["B", 0.0601, 0.3312, 0.7501], ["B", 0.8241, 0.3926, 0.4515], ["O", 0.8144, 0.0913, 0.6877], ["O", 0.739, 0.4341, 0.5866], ["B", 0.0417, 0.4692, 0.6771], ["O", 0.5918, 0.5234, 0.6203], ["O", 0.0857, 0.1712, 0.8509], ["O", 0.0627, 0.2612, 0.614], ["O", 0.9907, 0.9566, 0.5522], ["Ga", 0.0776, 0.0825, 0.5057], ["O", 0.9957, 0.9584, 0.4504], ["O", 0.535, 0.2159, 0.6365], ["O", 0.0649, 0.0057, 0.3205], ["Ga", 0.4106, 0.7838, 0.5601], ["O", 0.9174, 0.1296, 0.3844], ["H", 0.8893, 0.0642, 0.1941], ["H", 0.2071, 0.7046, 0.2086], ["H", 0.4972, 0.8235, 0.2247], ["H", 0.1791, 0.4074, 0.2547], ["H", 0.6373, 0.6471, 0.8111], ["H", 0.8857, 0.9183, 0.9208], ["H", 0.8451, 0.3576, 0.8274], ["H", 0.7413, 0.8152, 0.8237]]}, "definitions": "The barrier for holes is the channel's valence edge less the insulator's, and that for electrons is the insulator's conduction edge less the channel's. By our own rule, the glass's valence edge passes over one filled level for every 20 anions, which in oxides usually puts it 0.2 to 0.7 eV under the highest, and with nitrogen can put it further. Its conduction edge passes over up to as many empty levels that are spread over fewer than ten atoms.", "run_times": ["r²SCAN and HSE06 on the channel in our DFT code, 2 runs (3 to 12 atoms): 8 to 30 s each on 16 vCPUs (AMD EPYC, Intel Xeon).", "melt, quench and vibrations of the glass with PET-MAD, 6 runs (125 atoms): 2,624 to 2,868 s each on 4 vCPUs (AMD EPYC).", "r²SCAN relaxation of the glass in our DFT code, 6 runs (125 atoms): 252 to 735 s each on 16 vCPUs (AMD EPYC).", "levels of the glass in our DFT code, once with HSE06 and twice with dielectric-dependent PBE0, 6 runs (125 atoms): 274 to 539 s each on 16 vCPUs (AMD EPYC, Intel Xeon).", "melt and quench of the film with PET-MAD, 16 runs (152 atoms): 1,190 to 2,886 s each on 4 vCPUs (AMD EPYC, Intel Xeon).", "relaxation of the sheet on the film with PET-MAD and D3, 16 runs (188 atoms): 301 to 707 s each on 4 vCPUs (AMD EPYC, Intel Xeon).", "r²SCAN+rVV10 relaxation of the stack in our DFT code, 16 runs (188 atoms): 65 to 284 s each on 16 vCPUs (AMD EPYC, Intel Xeon)."]}